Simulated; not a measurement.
{"formula": "ZnGa2S4", "space_group": "P-42m", "property": "point defect", "of": {"defect": "interstitial H"}, "method": {"name": "DD-RSH-CAM supercell at one k-point, with the atoms held where r²SCAN left them after a search in PBEsol, and corrected for its size", "program": "VASP 6.6.1, with our DFT code for the band gap and the permittivities, and pydefect 0.10.1 for the correction", "known_error": "Hydrogen's levels were 0.13 eV from measured ones on average in eight semiconductors, though in wide gaps it came out deep where a shallow state is also seen."}, "notes": ["Charges from +1 to −1 were calculated, in a supercell of 56 atoms whose images lie 10.8 Å apart. There, at one mean-value k-point, away from Γ, VASP relaxed ten defect structures with PBEsol, and then, with r²SCAN, the best at each charge that the defect held. A relaxation stops, often at its first step in the second functional, once it is predicted to gain under 4 meV more in the first or 8 meV in the second, and that gain is counted. One that runs out of steps may have up to 50 meV left. The size correction (after Kumagai and Oba) uses a static permittivity of 8.5 to 9.1 by axis.", "VASP then ran DD-RSH-CAM on four of the defect's structures and on the perfect cell, with the atoms held. Those are the states that were stable in r²SCAN or might become so, and the hybrid hasn't tested any other charge. The valence-band top is the perfect cell's highest level, moved by r²SCAN's step from its k-point to the true top, and the gap of 3.8 eV is DD-RSH-CAM's by our DFT code. DD-RSH-CAM's share of exact exchange falls from 100% at short range to 18% at long range, which is the inverse of the crystal's electronic permittivity, and is half way between at 0.4 Å.", "Only its likeliest places were calculated, so a lower one may have been missed. Only the nearest neighbours are listed, so longer bonds may be left out.", "The remaining notes are on the crystal's structure and ground state.", "A real form can lie above another if it is made at high pressure or temperature. DFT can also misrank two forms, as r²SCAN puts rutile above anatase, and hcp Co above bcc.", "The gap in r²SCAN is typically 20 to 30% too narrow, by our tests."], "caution": "The crystal's structure or ground state is in some doubt; see the notes after the results.", "structure": {"cell": {"a": 5.191, "c": 5.387}, "sites": [["Zn", "1a", 0, 0, 0], ["Ga", "2f", 0.5, 0, 0.5], ["S", "4n", 0.2621, 0.2621, 0.2453]], "relaxed_in": "r²SCAN", "starting_structure": "a calculated one from the Materials Project"}, "values": {"host_band_gap_eV": 3.75, "stable_charges": [1, -1], "transition_levels": [{"charges": "+1/-1", "above_valence_band_eV": 2.91, "below_conduction_band_eV": 0.84}]}, "ground_state": {"method": "r²SCAN", "program": "our DFT code", "energy_above_hull_meV_per_atom": 9, "magnetic_order": "none"}, "notes_on_the_results": {"notes": ["As the Fermi level rises through the gap, the defect's charge goes from +1 to −1. (+1/−1) lies 2.91 eV above the valence-band top and 0.84 eV below the conduction-band bottom. It takes more than one electron at once (negative U), and there the charge 0 lies 0.80 eV higher by a hydrogen-like estimate.", "Counting from the valence-band top, the study from r²SCAN's energies, in HSE06's gap of 3.2 eV, has (+1/−1) at 2.45 eV. That puts (+1/−1) 0.73 eV below HSE06's conduction-band bottom.", "At a charge of +1, it has 1 S at 1.39 Å. At a charge of −1, it has 2 Ga at 1.72 to 1.81 Å.", "The remaining notes are on the crystal's structure and ground state.", "The crystal lies 9 meV per atom above another structure of this formula, one from the Materials Project in space group I-4."]}, "run_times": {"this_property": ["Our DFT code, r²SCAN DFPT permittivity and Born charges with their ground state (7 atoms, 96 k-points, further k-points of its own for the field's response): 44 s on 4 vCPUs (AMD EPYC).", "Our DFT code, RPA@r²SCAN dielectric matrix at one q-point with its ground state (7 atoms, 4 k-points, 1,303 empty bands, 150 eV screening cutoff): 28 s on 16 vCPUs (Intel Xeon).", "Our DFT code, DD-RSH-CAM single point (7 atoms, 54 k-points): 18 s on 16 vCPUs (Intel Xeon).", "Our DFT code, DD-RSH-CAM's screened stand-in single point with band energies, 2 runs (7 atoms, 54 k-points): 24 s (bands at 1 k-point) and 25 s (bands at 4 k-points) on 16 vCPUs.", "Our DFT code, r²SCAN single point (7 atoms, 54 k-points): 8 s on 4 vCPUs (Intel Xeon).", "Our DFT code, HSE06 single point with band energies, 2 runs (7 atoms, 54 k-points): 19 s (bands at 1 k-point) and 43 s (bands at 4 k-points) on 16 vCPUs (Intel Xeon).", "Our DFT code, r²SCAN single point with band energies (7 atoms, 128 k-points, bands at 4 k-points): 9 s on 4 vCPUs (Intel Xeon).", "Our DFT code, r²SCAN DFPT Γ-point phonons, permittivity and Born charges with their ground state (7 atoms, 96 k-points, further k-points of its own for the field's response): 44 s on 4 vCPUs (AMD EPYC 9R45).", "pydefect, finite-size charge corrections, 19 runs: 2 to 3 s each on 4 vCPUs, summing to 41 s.", "Its runs, timed or not, include those on the perfect crystal, and the semilocal search for the defect's structures."]}}